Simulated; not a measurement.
{"formula": "MnPt14Ga", "space_group": "Amm2", "property": "orbital make-up of the electronic states", "method": {"name": "r²SCAN, with Löwdin's projections of the states", "program": "our DFT code", "known_error": "In our tests on 61 crystals, our DFT code and VASP agreed within 0.05 eV on a centre and 1 point on a share nine times in ten, but another choice of orbitals often changes a share by 10 to 60% of itself, and typically moves a centre by 0.1 eV, or by 0.3 for an early metal's d and 0.7 for a metal's p."}, "notes": ["Our DFT code projects the states on free atoms' orbitals, made orthogonal by Löwdin's method, and our own script averages over energy, so counts and shares are approximate.", "A shell's centre is the mean energy of the middle 80% of its filled states, over all its element's atoms, and its marks are the means around their 10% and 90% points. Its count includes its share of the bonds, so a formally empty shell has one too.", "Energies are from the Fermi level, and states are counted down to −12 eV, or −17 for Ga 4s and Ga 4p. A shell may have gaps between its marks, so its centre is a mean and needn't be a level. Weight in a distant band can pull a mark far out, and the centre too.", "Densities of states are of both spins, and are converged to about 5%, except beside narrow peaks and in dips. Those at the Fermi level are averaged over about 0.1 eV, so beside a steep edge they take in its tail.", "The rest of the states lies in shells that aren't named, such as most elements' outer s, or in no orbital, as between the atoms. Most metals' empty p shells aren't projected on, so their neighbours' counts and shares take in part of that weight.", "These states are calculated without spin–orbit coupling, which would split Pt 5d.", "The remaining notes are on the crystal's structure and ground state.", "r²SCAN can give a metal moments that are too large, or that the real one lacks, and can choose the wrong order."], "caution": "The crystal's structure or ground state is in some doubt; see the notes after the results.", "structure": {"cell": {"a": 9.365, "b": 5.495, "c": 9.492}, "sites": [["Mn", "2a", 0, 0, 0], ["Pt", "2b", 0.5, 0, 0.0753], ["Pt", "2b", 0.5, 0, 0.5761], ["Pt", "4c", 0.2468, 0, 0.8117], ["Pt", "4c", 0.2489, 0, 0.3093], ["Pt", "4d", 0, 0.2479, 0.2569], ["Pt", "4e", 0.5, 0.2501, 0.3269], ["Pt", "8f", 0.2362, 0.2481, 0.5606], ["Ga", "2a", 0, 0, 0.5014]], "relaxed_in": "r²SCAN", "starting_structure": "a calculated one from the Alexandria database"}, "values": {"filled_shells": {"Mn 3d": {"electrons_per_atom": 5.5, "centre_eV": -2.94, "lower_mark_eV": -5.2, "upper_mark_eV": -1.0}, "Pt 5d": {"electrons_per_atom": 8.9, "centre_eV": -3.36, "lower_mark_eV": -6.0, "upper_mark_eV": -0.8}, "Ga 4s": {"electrons_per_atom": 1.2, "centre_eV": -7.55, "lower_mark_eV": -9.7, "upper_mark_eV": -1.5}, "Ga 4p": {"electrons_per_atom": 2.3, "centre_eV": -4.78, "lower_mark_eV": -7.5, "upper_mark_eV": -1.3}}, "states_at_the_fermi_level_per_eV_per_atom": 0.93, "mean_states_per_eV_per_atom_in_ranges_from_the_fermi_level": {"−1.5 to 0 eV": 1.24, "−0.3 to 0 eV": 0.93, "0 to 0.3 eV": 0.89, "0 to 1.5 eV": 0.49}, "shares_at_the_fermi_level_percent": {"Pt 5d": 90, "Mn 3d": 1, "Ga 4p": 1, "Ga 4s": 1, "the rest": 7}, "states_at_the_fermi_level_per_eV_per_atom_of_its_element": {"Mn 3d": 0.22, "Pt 5d": 0.95, "Ga 4s": 0.086, "Ga 4p": 0.15}}, "ground_state": {"method": "r²SCAN", "program": "our DFT code", "energy_above_hull_meV_per_atom": 61, "magnetic_order": "antiferromagnetic"}, "notes_on_the_results": {"notes": ["Within 1.5 eV of the Fermi level the density of states, per eV and atom and averaged over about 0.1 eV, is highest (1.66) at −1.40 eV. Within 1.5 eV of the Fermi level it is lowest (0.32) at +1.15 eV.", "The remaining notes are on the crystal's structure and ground state.", "The crystal's relaxation moved far from the starting structure."]}, "run_times": {"this_property": ["Our DFT code, r²SCAN single point with density of states (32 atoms, 112 k-points, 588-point k-mesh for the density of states, spin-polarised): 29 min on 16 vCPUs (Intel Xeon)."]}}